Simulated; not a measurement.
{"material": "amorphous SiO₂/largely crystalline HfO₂ with an oxide layer of 75% W and 25% Ce", "family": "dipole layers between amorphous silica and largely crystalline hafnia", "design": {"dopant": "W", "codopant": "Ce", "share": 25}, "added_cations_1e14_per_cm2": {"Ce": 1.81, "W": 5.44}, "method": "Learned potentials made this structure. NEP89 quenched the two films, and PET-MAD relaxed them, and then, with every mass set to 25 u, melted the middle of the stack at 5000 K, held it at 3200 K for 4.5 ps, cooled it to 1400 K in 9 ps and then to 100 K, and relaxed it. r²SCAN at 500 eV (PAW, Γ point, dipole correction) then relaxed it for up to 12 steps, towards 0.12 eV/Å. Atoms tagged 0 stayed where the potentials put them, and those tagged 2 moved as one body. The undoped stacks' and crystalline oxides' values were calculated beforehand in the DFT code, with the same PAW files. A threshold shift is the vacuum step of a blank, which is the same stack with a layer of HfO₂, less this stack's.", "check_against_measurements": "This method missed its check: for six elements, differences between mean shifts were 0.32 V off, where 0.25 was allowed and predicting no change gives 0.44. That supports a large change's direction, and not its size. The other quantities are unchecked. No measured shift was compared for Ce. No measured shift was compared for W.", "limits": "There is no silicon channel, gate metal or fixed charge, and the layer was put at the interface by hand. The potentials have no explicit long-range electrostatics. PET-MAD's energies favour large dipoles more than r²SCAN's do, so it probably exaggerates differences between layers. The slab's free faces can set its gap. The melt's height is fixed by an assumed volume for each oxide, which the added thickness mostly repeats.", "note": "This is one small glass. Its step scatters from glass to glass by 0.6 to 1.2 V, depending on the layer, so only the mean of many is a prediction. A state's shares are as the DFT code divides it among the atoms, and another division would give other shares.", "zero_of_the_shifts": "The blank only adds HfO₂ to HfO₂, which should shift nothing, yet its vacuum step lies 0.26 ± 0.05 V from that of the stack with no layer, for an unknown cause. So the zero of these shifts is unsure by about that much, and those from the blank were mostly more negative than the measured ones.", "threshold_shift_of_all_cells_V": {"mean": -0.38, "standard_error": 0.066, "cells": 123, "mean_from_the_stack_with_no_layer": -0.108}, "r2SCAN": {"vacuum_step_hafnia_less_silica_eV": -1.301, "slab_gap_eV": 1.568, "highest_filled_state_shares": {"O": 0.95, "Si": 0.0, "Hf": 0.04, "Ce": 0.0, "W": 0.0}, "lowest_empty_state_shares": {"O": 0.04, "Si": 0.0, "Hf": 0.0, "Ce": 0.95, "W": 0.0}, "threshold_shift_V": -0.317, "largest_force_left_eV_per_angstrom": 0.091, "dopants": {"Ce": {"effective_coordination_number": 5.65, "oxygen_bond_angstrom": 2.269, "share_of_its_oxygens_on_Si": 0.25, "share_of_its_oxygens_on_Hf": 0.67}, "W": {"effective_coordination_number": 4.92, "oxygen_bond_angstrom": 1.854, "share_of_its_oxygens_on_Si": 0.32, "share_of_its_oxygens_on_Hf": 0.46}}, "Si_O_Si_bridges": 42, "oxygens_on_one_Si": 12, "O_O_bonds": 0}, "structure_from_the_learned_potentials": {"cell_angstrom": [10.5, 10.5, 31.0], "elements": "O O O O O O Si Si O Si Si O Si Si O O O Si O O O O O Si O Si O O O O O O Si O O Si Si Si O Si O O O O Si O O O Si O O Si Si Si O Si O O O Si O Si O O O Si O O O Si O O O Hf O Hf O O Hf O O O O O Hf Hf O O O O O O Hf O Hf O O O O Hf O O O O O O Hf Hf Hf Hf O O Hf O O O Hf Hf O O O Hf O O O Hf Hf Hf O Hf O O O Hf Hf O O Hf O O O O O Hf O O O O Ce W O Ce W W W O W O W O O O O O O O O O O O O O O O", "tags": "010010110101110000001111100001100101110110010101000011100010001111111111211221122212122212112112111122211112121122222122212122222121121112112111111111111111111111111111111111", "positions_angstrom": [[6.141, 8.973, 7.717], [0.584, 3.223, 13.175], [9.391, 1.949, 9.477], [10.166, 5.298, 6.671], [0.752, 7.627, 10.252], [6.963, 2.756, 8.829], [8.364, 3.213, 9.588], [9.622, 2.586, 17.184], [1.742, 6.793, 5.899], [4.372, 8.922, 11.003], [8.683, 5.002, 7.277], [8.895, 0.432, 11.543], [10.047, 2.481, 14.15], [1.742, 8.821, 12.947], [5.403, 3.307, 6.871], [3.148, 7.397, 8.075], [1.824, 9.548, 8.4], [3.17, 6.574, 6.671], [3.683, 3.306, 8.849], [4.172, 9.455, 9.466], [4.506, 1.84, 10.987], [10.064, 0.89, 13.949], [9.274, 6.337, 11.676], [3.82, 3.224, 10.494], [4.761, 7.328, 10.78], [0.199, 6.823, 6.421], [8.494, 9.266, 6.993], [4.538, 7.1, 5.942], [6.724, 8.22, 5.421], [2.679, 4.664, 13.409], [4.938, 5.812, 16.3], [7.877, 6.436, 7.055], [0.592, 8.653, 8.987], [2.391, 3.114, 11.239], [10.077, 9.801, 9.47], [9.038, 0.415, 9.938], [0.37, 6.667, 11.507], [5.237, 1.064, 12.215], [7.638, 0.006, 9.231], [8.016, 5.315, 11.583], [6.299, 4.232, 18.069], [3.407, 5.007, 6.922], [8.854, 4.558, 8.85], [1.056, 7.335, 12.82], [5.357, 8.448, 6.36], [8.574, 2.944, 13.737], [4.016, 9.436, 6.702], [4.551, 0.751, 13.701], [8.147, 7.855, 6.211], [7.968, 3.675, 6.591], [6.979, 1.038, 6.884], [7.304, 10.127, 7.704], [5.538, 0.534, 14.98], [5.344, 5.871, 10.31], [6.372, 1.963, 15.176], [4.506, 4.257, 7.838], [0.11, 7.644, 7.823], [5.345, 5.358, 8.751], [3.421, 2.686, 17.379], [3.329, 9.028, 8.15], [9.567, 7.525, 5.443], [6.842, 2.643, 7.219], [8.305, 3.778, 11.097], [10.288, 2.807, 15.714], [5.436, 10.022, 11.632], [9.692, 10.303, 12.806], [4.572, 4.603, 11.023], [6.936, 6.725, 17.977], [6.915, 5.999, 10.639], [1.655, 4.054, 12.311], [8.722, 9.208, 13.491], [3.069, 8.954, 11.996], [10.361, 3.544, 25.577], [10.313, 9.103, 20.065], [3.379, 5.47, 18.272], [10.359, 10.234, 24.051], [5.11, 9.116, 23.764], [6.833, 5.2, 21.991], [4.999, 6.52, 21.533], [5.109, 6.394, 23.565], [5.11, 3.864, 23.755], [6.858, 3.545, 25.574], [10.356, 5.124, 21.805], [8.609, 9.119, 23.759], [5.336, 0.969, 21.387], [6.86, 4.983, 24.045], [10.362, 6.35, 25.517], [10.357, 1.101, 25.528], [6.942, 10.405, 21.937], [1.609, 9.114, 23.76], [8.425, 5.1, 20.039], [3.282, 5.306, 21.913], [1.609, 7.642, 25.148], [3.446, 7.826, 21.371], [1.476, 6.285, 17.792], [8.61, 3.869, 23.762], [8.859, 7.699, 19.632], [10.119, 6.416, 17.094], [5.278, 5.248, 20.011], [3.371, 8.964, 19.71], [5.117, 1.143, 23.567], [8.61, 6.397, 23.562], [3.357, 8.79, 25.579], [4.762, 7.592, 18.845], [1.044, 5.146, 19.512], [3.216, 0.104, 18.368], [6.767, 3.813, 20.398], [1.61, 2.395, 25.153], [8.603, 6.569, 21.397], [5.109, 7.643, 25.151], [2.292, 2.139, 19.877], [9.327, 4.058, 17.837], [10.362, 4.981, 24.045], [3.36, 6.348, 25.52], [1.614, 6.391, 23.562], [10.358, 8.792, 25.575], [3.36, 10.228, 24.05], [8.298, 5.636, 16.985], [6.859, 6.351, 25.519], [6.86, 8.792, 25.577], [8.611, 1.149, 23.567], [1.524, 1.072, 21.476], [1.612, 3.862, 23.758], [6.753, 7.597, 21.135], [3.361, 3.542, 25.576], [3.361, 4.98, 24.046], [8.609, 7.647, 25.147], [5.111, 2.397, 25.149], [3.362, 1.1, 25.52], [8.564, 1.212, 21.4], [1.606, 1.142, 23.57], [10.429, 2.386, 21.317], [8.352, 2.584, 19.869], [6.86, 10.234, 24.052], [10.047, 3.86, 19.979], [1.712, 7.553, 19.458], [3.432, 0.374, 21.916], [8.61, 2.396, 25.154], [1.645, 9.996, 20.257], [8.652, 10.289, 19.896], [6.864, 1.102, 25.528], [8.264, 1.729, 17.192], [6.813, 2.424, 21.853], [1.58, 6.34, 21.258], [3.915, 7.012, 14.105], [5.19, 9.914, 19.997], [6.507, 9.746, 14.66], [0.618, 9.786, 12.259], [7.003, 8.747, 19.24], [6.833, 3.546, 14.046], [10.292, 10.419, 21.891], [6.128, 2.014, 17.558], [5.122, 5.822, 18.124], [8.053, 8.853, 15.287], [2.294, 1.604, 18.118], [0.358, 2.188, 18.23], [1.059, 9.402, 16.358], [9.924, 9.035, 15.619], [3.678, 5.471, 14.774], [10.462, 7.657, 21.535], [2.314, 5.527, 15.969], [7.249, 5.053, 12.995], [1.577, 0.648, 16.482], [5.097, 4.223, 14.309], [7.861, 7.111, 15.37], [1.024, 5.202, 11.375], [5.067, 0.414, 16.512], [7.484, 4.336, 15.596], [6.34, 2.21, 12.67], [2.169, 8.094, 16.932], [1.83, 9.205, 14.527], [5.507, 2.182, 19.703], [7.691, 9.332, 16.971], [0.244, 9.453, 17.996]]}, "structure_after_r2SCAN": {"cell_angstrom": [10.5, 10.5, 31.0], "elements": "O O O O O O Si Si O Si Si O Si Si O O O Si O O O O O Si O Si O O O O O O Si O O Si Si Si O Si O O O O Si O O O Si O O Si Si Si O Si O O O Si O Si O O O Si O O O Si O O O Hf O Hf O O Hf O O O O O Hf Hf O O O O O O Hf O Hf O O O O Hf O O O O O O Hf Hf Hf Hf O O Hf O O O Hf Hf O O O Hf O O O Hf Hf Hf O Hf O O O Hf Hf O O Hf O O O O O Hf O O O O Ce W O Ce W W W O W O W O O O O O O O O O O O O O O O", "tags": "010010110101110000001111100001100101110110010101000011100010001111111111211221122212122212112112111122211112121122222122212122222121121112112111111111111111111111111111111111", "positions_angstrom": [[6.141, 8.973, 7.717], [0.587, 3.027, 12.918], [9.391, 1.949, 9.477], [10.166, 5.298, 6.671], [0.748, 7.602, 10.235], [6.963, 2.756, 8.829], [8.367, 3.207, 9.578], [9.948, 2.389, 16.951], [1.742, 6.793, 5.899], [4.4, 8.875, 10.976], [8.683, 5.002, 7.277], [8.901, 0.405, 11.536], [10.148, 2.355, 14.014], [1.764, 8.76, 12.874], [5.403, 3.307, 6.871], [3.148, 7.397, 8.075], [1.824, 9.548, 8.4], [3.17, 6.574, 6.671], [3.683, 3.306, 8.849], [4.172, 9.455, 9.466], [4.556, 1.782, 10.984], [10.065, 0.754, 13.929], [9.309, 6.27, 11.684], [3.879, 3.166, 10.471], [4.761, 7.284, 10.752], [0.199, 6.823, 6.421], [8.494, 9.266, 6.993], [4.538, 7.1, 5.942], [6.724, 8.22, 5.421], [2.686, 4.469, 13.333], [4.957, 5.533, 16.238], [7.877, 6.436, 7.055], [0.592, 8.653, 8.987], [2.419, 3.034, 11.117], [10.077, 9.801, 9.47], [9.04, 0.414, 9.934], [0.399, 6.607, 11.472], [5.302, 0.978, 12.184], [7.638, 0.006, 9.231], [8.029, 5.281, 11.589], [6.417, 3.984, 17.947], [3.407, 5.007, 6.922], [8.854, 4.558, 8.85], [1.102, 7.267, 12.777], [5.357, 8.448, 6.36], [8.676, 2.879, 13.687], [4.016, 9.436, 6.702], [4.665, 0.663, 13.694], [8.147, 7.855, 6.211], [7.968, 3.675, 6.591], [6.979, 1.038, 6.884], [7.304, 10.127, 7.704], [5.697, 0.367, 14.923], [5.364, 5.833, 10.315], [6.613, 1.747, 15.077], [4.506, 4.257, 7.838], [0.11, 7.644, 7.823], [5.345, 5.358, 8.751], [3.566, 2.43, 17.235], [3.329, 9.028, 8.15], [9.567, 7.525, 5.443], [6.842, 2.643, 7.219], [8.3, 3.752, 11.086], [10.609, 2.75, 15.516], [5.492, 9.945, 11.599], [9.695, 10.196, 12.755], [4.631, 4.536, 11.022], [6.856, 6.514, 17.851], [6.93, 5.986, 10.66], [1.672, 3.948, 12.187], [8.748, 9.054, 13.389], [3.099, 8.917, 11.957], [10.394, 3.192, 25.332], [10.342, 8.789, 19.874], [3.383, 5.269, 18.179], [10.392, 9.883, 23.806], [5.143, 8.764, 23.519], [6.903, 4.87, 21.75], [4.989, 6.22, 21.263], [5.142, 6.042, 23.32], [5.143, 3.513, 23.51], [6.891, 3.193, 25.329], [10.367, 4.79, 21.584], [8.642, 8.768, 23.514], [5.397, 0.672, 21.154], [6.892, 4.631, 23.8], [10.395, 5.999, 25.272], [10.39, 0.749, 25.283], [6.981, 10.086, 21.681], [1.642, 8.763, 23.515], [8.468, 4.814, 19.748], [3.303, 4.97, 21.677], [1.642, 7.29, 24.904], [3.39, 7.512, 21.344], [1.511, 6.101, 17.634], [8.643, 3.518, 23.518], [8.876, 7.399, 19.446], [10.133, 6.158, 17.011], [5.233, 4.774, 19.876], [3.36, 8.798, 19.79], [5.15, 0.792, 23.322], [8.642, 6.045, 23.317], [3.39, 8.439, 25.334], [4.792, 7.189, 19.075], [1.062, 4.929, 19.322], [3.382, -0.18, 18.231], [6.839, 3.51, 20.195], [1.642, 2.044, 24.908], [8.644, 6.238, 21.185], [5.142, 7.292, 24.906], [2.518, 1.906, 19.803], [9.362, 3.751, 17.625], [10.395, 4.629, 23.8], [3.393, 5.996, 25.276], [1.647, 6.04, 23.318], [10.391, 8.44, 25.331], [3.392, 9.877, 23.806], [8.306, 5.41, 16.95], [6.892, 5.999, 25.275], [6.893, 8.441, 25.332], [8.644, 0.798, 23.323], [1.547, 0.829, 21.258], [1.644, 3.511, 23.514], [6.807, 7.267, 21.01], [3.394, 3.19, 25.331], [3.394, 4.629, 23.801], [8.642, 7.295, 24.902], [5.144, 2.045, 24.905], [3.395, 0.748, 25.275], [8.616, 0.904, 21.163], [1.639, 0.791, 23.325], [10.458, 2.083, 21.057], [8.393, 2.256, 19.58], [6.893, 9.883, 23.807], [10.12, 3.581, 19.717], [1.742, 7.366, 19.341], [3.467, -0.126, 21.583], [8.643, 2.045, 24.909], [1.595, 9.857, 19.941], [8.679, 10.0, 19.672], [6.897, 0.75, 25.283], [8.749, 1.331, 16.852], [6.888, 2.11, 21.644], [1.613, 6.052, 21.079], [3.991, 6.766, 14.05], [5.254, 9.614, 19.819], [6.561, 9.525, 14.571], [0.628, 9.712, 12.192], [7.012, 8.465, 19.14], [6.91, 3.405, 13.966], [10.327, 10.116, 21.666], [6.68, 1.728, 17.429], [5.142, 5.511, 18.061], [8.121, 8.627, 15.197], [2.501, 1.351, 18.031], [0.599, 2.126, 18.114], [1.102, 9.209, 16.243], [9.989, 8.762, 15.471], [3.723, 5.225, 14.698], [10.477, 7.348, 21.362], [2.342, 5.297, 15.871], [7.271, 4.978, 13.002], [1.613, 0.456, 16.463], [5.13, 3.95, 14.24], [7.911, 6.884, 15.312], [1.068, 5.152, 11.306], [5.347, 0.285, 16.499], [7.507, 4.15, 15.553], [6.45, 2.091, 12.588], [2.208, 7.893, 16.768], [1.895, 9.147, 14.441], [5.681, 1.816, 19.451], [7.763, 9.138, 16.869], [0.228, 9.16, 17.84]]}, "run_times": ["melt and quench of 2 cells with the learned potential PET-MAD, 64 runs (174 atoms): 2,205 to 5,605 s each on 4 vCPUs (AMD EPYC, Intel Xeon).", "r²SCAN relaxation, 128 runs (174 atoms): 479 to 16,549 s each on 16 vCPUs (AMD EPYC, Intel Xeon).", "HSE06 single point, 4 runs (174 atoms): 662 to 1,140 s each on 16 vCPUs (AMD EPYC, Intel Xeon)."]}